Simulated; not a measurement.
{"formula": "Mn6Ni16P7", "space_group": "Fm-3m", "property": "relaxed structure and formation energy", "method": {"name": "r²SCAN", "program": "dft", "known_error": "On magnetic metals in our tests, it missed measured formation enthalpies by 0.08 eV per atom and volumes by 2% on average. Its competing phases and elements may have used any of our builds. Put on one zero, their energies agreed within 0.13 meV per atom in nine of ten, but about one magnetic run in fifty ended in another state."}, "notes": ["A learned potential took the relaxation's first steps, and DFT finished it. No distortion of lower symmetry was looked for, except any that an order of spins or orbitals brings, so the crystal may be unstable against one.", "The hull is built from a list of measured and predicted phases of these elements, in the same method. Most of those were relaxed by a learned potential and then loosely by DFT, which in a few left the potential's cell as it was.", "In our tests the cohesive energies of 22 transition metals missed by 0.4 eV per atom on average, and a compound carries its elements' errors in proportion.", "The states at the Fermi level are averaged over about 0.1 eV.", "A label such as Ni1 counts that element's sites, in the structure's order.", "Our list of phases has no other structure of this formula, so none was compared.", "r²SCAN can give a metal moments that are too large, or that the real one lacks, and can choose the wrong order."], "caution": "Some of these results are doubtful; see the notes after them.", "structure": {"cell": {"a": 10.914}, "sites": [["Mn", "24e", 0.3084, 0, 0], ["Ni", "32f", 0.1169, 0.1169, 0.1169], ["Ni", "32f", 0.3353, 0.3353, 0.3353], ["P", "4a", 0, 0, 0], ["P", "24d", 0, 0.25, 0.25]], "relaxed_in": "r²SCAN", "before_relaxation": {"source": "a measured one from the Crystallography Open Database", "space_group": "Fm-3m", "cell": {"a": 11.031}, "sites": [["Mn", "24e", 0.301, 0, 0], ["Ni", "32f", 0.119, 0.119, 0.119], ["Ni", "32f", 0.335, 0.335, 0.335], ["P", "4a", 0, 0, 0], ["P", "24d", 0, 0.25, 0.25]]}}, "values": {"formation_energy_eV_per_atom": -0.53, "energy_above_hull_meV_per_atom": 0, "cohesive_energy_eV_per_atom": 4.58, "band_gap_eV": 0.0, "states_at_fermi_level_per_eV_per_atom": 0.22, "unenhanced_sommerfeld_coefficient_mJ_per_K2_per_mol_of_atoms": 0.52, "density_g_per_cm3": 7.59, "volume_Å3_per_atom": 11.21, "magnetic_order": "antiferromagnetic", "kind_of_order_is_decided_in_this_method": true, "net_moment_μB_per_formula_unit": 0.0, "dimensions_of_bonding": 3, "is_polar": false, "nearest_neighbours_Å": {"Ni–P": 2.21, "Mn–Ni": 2.56}, "neighbours": {"Mn": "8 Ni (4 at 2.56 and 4 at 2.76 Å), 4 P at 2.80 Å and 4 Mn at 2.96 Å", "Ni1": "4 P (1 at 2.21 and 3 at 2.42 Å), 6 Ni (3 at 2.49 and 3 at 2.55 Å) and 3 Mn at 2.76 Å [NiP₄ tetrahedron, angles 106 to 113°]", "Ni2": "3 P at 2.23 Å, 6 Ni (3 at 2.49 and 3 at 2.63 Å) and 3 Mn at 2.56 Å", "P1": "8 Ni at 2.21 Å [PNi₈ cube]", "P2": "8 Ni (4 at 2.23 and 4 at 2.42 Å) and 4 Mn at 2.80 Å [PNi₈Mn₄ icosahedron]"}, "lowest_mixture_of_other_formulas": [{"formula": "Mn3Ni20P6", "space_group": "Fm-3m", "share_of_atoms": 0.588, "formation_energy_eV_per_atom": -0.435, "structure_is_from": "the Materials Project"}, {"formula": "MnNiP", "space_group": "Pnma", "share_of_atoms": 0.359, "formation_energy_eV_per_atom": -0.64, "structure_is_from": "the Materials Project"}, {"formula": "MnNi", "space_group": "Pm-3m", "share_of_atoms": 0.053, "formation_energy_eV_per_atom": -0.292, "structure_is_from": "the Materials Project"}], "energy_above_that_mixture_meV_per_atom": -29}, "measured": ["Measured at an unlisted temperature: a = 11.031 Å (Chaudouet et al., Materials Research Bulletin, 1983; COD 1008203). The relaxed volume is 3.1% smaller. In the measured cell, the relaxed fractional coordinates put every atom within 0.09 Å of its measured place. One Mn atom's 4 nearest Mn in the measured crystal lie at a mean of 3.10 Å, and in the relaxed one the same atoms lie at a mean of 2.96 Å. Either the calculation or the measurement may be at fault, since published coordinates are often much less sure than the cell.", "Measured: volume 11.57 Å³/atom (diffraction)."], "notes_on_the_results": {"notes": ["Through its 4 P, Mn shares edges with 8 Ni, and corners with 12 Mn (Mn–P–Mn 64 to 180°) and 16 Ni. Through its 4 P, Ni1 shares edges with 3 Mn and 6 Ni, and corners with 6 Mn and 16 Ni (Ni–P–Ni 109 to 180°). Through its 3 P, Ni2 shares edges with 3 Mn and 3 Ni, and corners with 6 Mn and 15 Ni (Ni–P–Ni 72 to 180°).", "The formation energy is relative to antiferromagnetic δ-Mn (lower in r²SCAN than its usual form), ferromagnetic fcc Ni and black P (measured enthalpies usually start from red P or else from white P, which lies higher).", "The relaxed crystal is itself among the listed phases, one from the Materials Project, and the Materials Project or the COD lists a sample in its space group.", "In its magnetic order, a distortion strains the crystal by up to 0.3% and shifts atoms by up to 0.08 Å, which is averaged out in the structure that is given."]}, "run_times": {"relaxation_and_ground_state": ["r²SCAN single point (29 atoms, 3×3×3 k-mesh, spin-polarised): 29 s on 4 vCPUs (AMD EPYC).", "r²SCAN single point, 20 runs (spin-polarised): from 11 s (29 atoms, 5×5×5 k-mesh, light settings) to 2.7 min (116 atoms, 64 k-points, light settings) on 16 vCPUs, summing to 17 min.", "r²SCAN relaxation, 3 runs (spin-polarised): from 23 s (29 atoms, 5×5×5 k-mesh, 5 steps) to 71 s (58 atoms, 64 k-points, 5 steps) on 16 vCPUs (AMD EPYC), summing to 2.5 min.", "r²SCAN single point with band energies (58 atoms, 256 k-points, bands at 61 k-points, spin-polarised): 4.4 min on 16 vCPUs (AMD EPYC).", "Together these used 6.5 vCPU-hours."]}}